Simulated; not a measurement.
{"formula": "TlCoSbF6", "space_group": "P3", "property": "relaxed structure and formation energy", "method": {"name": "r²SCAN+U (U = 2.3 eV on Co)", "program": "our DFT code", "known_error": "On oxides and halides with a U in our tests, it missed measured formation enthalpies by 0.03 eV per atom and volumes by 1% on average. Its competing phases and elements may have used any of our builds. Put on one zero, their energies agreed within 0.13 meV per atom in nine of ten, but about one magnetic run in fifty ended in another state."}, "notes": ["The values with spin–orbit coupling rest on a further run, with no atom moved and the spins started along c. All the others leave it out. In our tests on six compounds, our DFT code and VASP differed by 0.01 eV per atom on average in the coupling's effect on the formation energy.", "The hull is built from a list of measured and predicted phases of these elements, in the same method. Most of those were relaxed by a learned potential and then loosely by DFT, which in a few left the potential's cell as it was.", "The energies of the metals with a U, and of O₂, F₂ and Cl₂, each have a shift that is fitted to measured formation enthalpies.", "In our tests on fluorides of Cr and Co, the method favoured the metal's higher valence by about 0.2 eV per metal atom, which bears on the energy above the hull.", "A label such as F1 counts that element's sites, in the structure's order.", "The formation energy is relative to hcp Tl, Co's fitted energy, rhombohedral Sb and F₂'s fitted energy.", "Our list of phases has no other structure of this formula, so none was compared.", "In our tests on five chlorides and bromides, the gap in r²SCAN with a U was up to 1.5 eV too narrow. We have tested no fluoride, whose gap may be several eV too narrow.", "r²SCAN+U can choose the wrong magnetic order, or give one to a crystal that really has none."], "caution": "Some of these results are doubtful; see the notes after them.", "values": {"formation_energy_eV_per_atom": -2.273, "energy_above_hull_meV_per_atom": 82, "band_gap_eV": 3.76, "gap_is_direct": false, "least_direct_gap_eV": 3.82, "density_g_per_cm3": 5.36, "volume_Å3_per_atom": 17.19, "magnetic_order": "ferromagnetic", "kind_of_order_is_decided_in_this_method": false, "net_moment_μB_per_formula_unit": 3.0, "formation_energy_with_spin_orbit_eV_per_atom": -2.245, "band_gap_with_spin_orbit_eV": 3.74, "dimensions_of_bonding": 3, "is_polar": true, "nearest_neighbours_Å": {"Co–F": 1.99, "Sb–F": 2.05, "Tl–F": 2.65}, "neighbours": {"Tl": "6 F (3 at 2.65 and 3 at 2.87 Å) [TlF₆ octahedron, angles 72 to 98°]", "Co": "6 F (3 at 1.99 and 3 at 2.13 Å) [CoF₆ octahedron, angles 76 to 100°]", "Sb": "6 F (3 at 2.05 and 3 at 2.36 Å)", "F1": "1 Co at 1.99 Å, 1 Sb at 2.36 Å (Co–F–Sb 100°) and 1 Tl at 2.65 Å", "F2": "1 Sb at 2.05 Å, 1 Co at 2.13 Å (Sb–F–Co 106°) and 1 Tl at 2.87 Å"}, "shortest_distances_of_other_pairs_Å": {"Co–Sb": 3.35}, "lowest_mixture_of_other_formulas": [{"formula": "TlSb2F7", "space_group": "P2_1/c", "share_of_atoms": 0.37, "formation_energy_eV_per_atom": -2.423, "structure_is_by_analogy": true}, {"formula": "CoF2", "space_group": "P4_2/mnm", "share_of_atoms": 0.333, "formation_energy_eV_per_atom": -2.363, "structure_is_from": "the Materials Project"}, {"formula": "Tl2SbF5", "space_group": "Cmcm", "share_of_atoms": 0.296, "formation_energy_eV_per_atom": -2.261, "structure_is_from": "the Materials Project"}], "energy_above_that_mixture_meV_per_atom": 82}, "structure": {"cell": {"a": 5.772, "c": 5.363}, "sites": [["Tl", "1a", 0, 0, 0], ["Co", "1b", "1/3", "2/3", 0.4574], ["Sb", "1c", "2/3", "1/3", 0.525], ["F", "3d", 0.0651, 0.3396, 0.638], ["F", "3d", 0.4444, 0.4094, 0.2738]], "relaxed_in": "r²SCAN+U (U = 2.3 eV on Co)", "before_relaxation": {"source": "a calculated one from the Alexandria database", "space_group": "P1", "cell": {"a": 5.571, "b": 5.81, "c": 5.813, "alpha": 60.73, "beta": 89.56, "gamma": 89.96}, "sites": [["Tl", "1a", 0, 0, 0], ["Co", "1a", 0.4725, 0.6671, 0.6695], ["Sb", "1a", 0.5229, 0.3319, 0.3352], ["F", "1a", 0.2825, 0.0222, 0.4118], ["F", "1a", 0.2832, 0.4069, 0.5714], ["F", "1a", 0.2833, 0.563, 0.032], ["F", "1a", 0.6533, 0.9461, 0.7088], ["F", "1a", 0.654, 0.705, 0.3492], ["F", "1a", 0.6586, 0.3547, 0.9411]]}}, "notes_on_the_results": {"notes": ["DFT reaches this structure both by itself and after a learned potential has taken the relaxation's first steps. No distortion of lower symmetry was looked for, except any that an order of spins or orbitals brings, so the crystal may be unstable against one.", "Another state ties with parallel spins, which are shown by convention.", "The lowest orders that were compared lie within 1 meV per magnetic atom of each other, so in this method the crystal would order only below about 10 K, if at all, unless other pairs of spins couple more strongly.", "The crystal's relaxation began in space group P1 with 9 atoms in the primitive cell, and ended within 0.03 Å of the higher symmetry of space group P3.", "Through its 6 F, Tl shares corners with 6 Co and 6 Sb. Through its 6 F, Co shares edges with 3 Sb, and corners with 6 Tl. Through its 6 F, Sb shares edges with 3 Co, and corners with 6 Tl.", "The magnetic order is undecided, since the lowest states are too close to rank with confidence.", "The gap depends on the order: in r²SCAN+U and on the same k-points, another state, with opposed spins and no net moment, has a gap that is 0.10 eV wider.", "Occupations of the d shells' natural orbitals, out of 1 for each spin, with U = 2.3 eV on Co: Co, majority 1.00 × 5 and minority 1.00 × 2, 0.09 × 2, 0.03.", "The electrons with a U may settle in several states, and this is the lowest that a search found in this cell.", "The band gap is indirect, from a point near k = (0.31, 0.33, 0.37) to Γ. Both edges of the gap belong to the minority spin. The least direct gap within one spin lies at a point near k = (0.33, 0.32, 0.12). Here k is in the reciprocal axes of the conventional cell."]}, "run_times": {"relaxation_and_ground_state": ["The learned potential PET-OMat, first guess at the structure, which DFT may not use (9 atoms): 10 s on 4 vCPUs (AMD EPYC).", "Our DFT code, r²SCAN+U single point, 10 runs (9 atoms): from 10 s (64 k-points, light settings) to 28 s (64 k-points, spin-polarised, light settings) on 4 vCPUs, summing to 3.2 min.", "Our DFT code, r²SCAN+U single point, 3 runs (18 atoms, 32 k-points, spin-polarised, light settings): 6 to 16 s each on 16 vCPUs, summing to 34 s.", "Our DFT code, r²SCAN+U search for the lowest filling of the orbitals, 3 runs (9 atoms, 3×3×3 k-mesh, spin-polarised, light settings): 41 s to 2.3 min each on 4 vCPUs (Intel Xeon), summing to 5.2 min.", "Our DFT code, r²SCAN+U relaxation, 6 runs (spin-polarised): from 16 s (9 atoms, 64 k-points, 2 steps) to 59 s (18 atoms, 144 k-points, 2 steps) on 16 vCPUs, summing to 3.4 min.", "Our DFT code, r²SCAN+U single point with band energies, 3 runs (9 atoms, 288 k-points, spin-polarised): from 16 s (bands at 45 k-points) to 37 s (bands at 69 k-points) on 16 vCPUs, summing to 86 s.", "Our DFT code, r²SCAN+U single point with band energies (9 atoms, 48 k-points, bands at 24 k-points, spin-polarised): 23 s on 4 vCPUs (Intel Xeon).", "Our DFT code, r²SCAN+U+SOC single point with band energies (9 atoms, 48 k-points, bands at 24 k-points): 22 s on 16 vCPUs (AMD EPYC).", "Together these used 2.1 vCPU-hours."]}}